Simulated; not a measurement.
{"formula": "K6MgO4", "space_group": "P6_3mc", "property": "Seebeck coefficient against doping and temperature", "of": {"carriers": "holes"}, "method": {"name": "Boltzmann equation at a constant relaxation time, on HSE06's bands with spin–orbit coupling, as our own script fitted them to its levels and r²SCAN's", "program": "The DFT code and BoltzTraP2 26.3.1", "known_error": "In our only tests with gaps over 1 eV in r²SCAN, on three oxides and TiCoSb, whose gaps reach 2.2 eV, it fell short of all 14 measured coefficients, typically by a third."}, "notes": ["BoltzTraP2 interpolated the bands from 33 k-points that symmetry leaves distinct, and misses further points near the edges by about 2 meV.", "Each mass is that of one parabolic band with as many holes and the same conductivity or Seebeck coefficient.", "The values without an axis are for grains of all orientations side by side.", "While one sign of carrier conducts, the coefficient depends on how the relaxation time changes with energy, and not on its length. The second set of values has scattering in proportion to the density of states, which in doped crystals missed measurements by more, nearly always falling short, and sometimes had the wrong sign.", "Doping only moves the Fermi level in the static crystal's bands, which is crude at 10²¹ per cm³. Phonon drag and polarons are left out, and whether the crystal can be so doped or so heated isn't calculated.", "The remaining notes are on the crystal's structure and ground state.", "The gap in r²SCAN is typically 20 to 30% too narrow, by our tests."], "caution": "Some of these results are doubtful; see the notes after them.", "structure": {"cell": {"a": 8.451, "c": 6.571}, "sites": [["K", "6c", 0.1444, 0.8556, 0], ["K", "6c", 0.4645, 0.5355, 0.322], ["Mg", "2b", "1/3", "2/3", 0.717], ["O", "2b", "1/3", "2/3", 0.0219], ["O", "6c", 0.2016, 0.7984, 0.6172]], "relaxed_in": "r²SCAN", "starting_structure": "a calculated one from the Materials Project"}, "values": {"net_doping_per_cm3": [1e+18, 1e+19, 1e+20, 1e+21], "seebeck_coefficient_microvolt_per_K": {"300 K": [648, 449, 255, 80], "600 K": [739, 541, 343, 156], "900 K": [805, 607, 409, 216]}, "seebeck_coefficient_with_scattering_by_density_of_states_microvolt_per_K": {"300 K": [593, 395, 203, 31], "600 K": [686, 487, 290, 98], "900 K": [750, 552, 354, 157]}, "seebeck_coefficient_by_axis_microvolt_per_K": {"a": {"300 K": [644, 446, 250, 69], "600 K": [731, 533, 335, 147], "900 K": [800, 601, 403, 211]}, "c": {"300 K": [654, 456, 263, 98], "600 K": [752, 554, 357, 169], "900 K": [815, 616, 418, 225]}}, "conductivity_over_relaxation_time_1e18_per_ohm_m_s": {"300 K": [0.007, 0.07, 0.69, 5.3], "600 K": [0.0037, 0.037, 0.36, 2.9], "900 K": [0.0019, 0.019, 0.19, 1.6]}, "conductivity_over_relaxation_time_by_axis_1e18_per_ohm_m_s": {"a": {"300 K": [0.007, 0.07, 0.68, 5.0], "600 K": [0.0035, 0.035, 0.34, 2.6], "900 K": [0.0017, 0.017, 0.17, 1.5]}, "c": {"300 K": [0.0071, 0.071, 0.7, 5.8], "600 K": [0.0041, 0.041, 0.4, 3.3], "900 K": [0.0022, 0.022, 0.22, 2.0]}}, "fermi_level_below_the_valence_band_top_eV": {"300 K": [-0.13, -0.07, -0.01, 0.08], "600 K": [-0.34, -0.22, -0.1, 0.03], "900 K": [-0.59, -0.41, -0.23, -0.05]}, "conductivity_mass_in_electron_masses": {"300 K": [4.0, 4.0, 4.1, 5.3], "600 K": [7.6, 7.6, 7.8, 9.8], "900 K": [15, 15, 15, 17]}, "seebeck_mass_in_electron_masses": {"300 K": [3.3, 3.3, 3.3, 2.8], "600 K": [3.3, 3.3, 3.3, 3.2], "900 K": [3.7, 3.7, 3.7, 3.7]}, "highest_power_factor_over_relaxation_time_1e10_W_per_m_K2_s": {"300 K": 5.5, "600 K": 7.2, "900 K": 7.6}, "doping_at_that_power_factor_per_cm3": {"300 K": 3e+20, "600 K": 6e+20, "900 K": 1e+21}, "seebeck_coefficient_at_that_power_factor_microvolt_per_K": {"300 K": 166, "600 K": 191, "900 K": 216}, "gap_of_these_bands_eV": 3.14}, "ground_state": {"method": "r²SCAN", "program": "dft", "energy_above_hull_meV_per_atom": 0, "magnetic_order": "none"}, "notes_on_the_results": {"notes": ["The bands are r²SCAN's, corrected by a fit to HSE06's own levels at 34 k-points. Near the edges the fit misses a point that is left out of it by about 2 meV, on average.", "The bands have a gap of 3.14 eV, against a gap of 2.24 eV in r²SCAN with spin–orbit coupling.", "Within 0.3 eV of their top, the valence bands have maxima at Γ (one valley), at M (3 valleys, 0.17 eV lower), at M (one valley, in one spin–orbit branch, 0.20 eV lower), at K (one valley, in one spin–orbit branch, 0.20 eV lower) and further off at other points. Valleys with a barrier of under 15 meV between them count as one. Where the coupling parts the spins, a valley that is named for a point may lie beside it.", "The highest power factor is sought among the dopings of 10¹⁷ to 10²¹ per cm³ that give the coefficient the carriers' own sign, and leave the Fermi level within 0.5 eV of the gap. At 900 K it is still rising at one of those limits."]}, "run_times": {"this_property": ["r²SCAN+SOC single point with band energies, 3 runs (22 atoms, 36 k-points): from 31 s (bands at 4 k-points) to 81 s (bands at 33 k-points) on 16 vCPUs, summing to 2.7 min.", "Gaussian-process model of a hybrid's correction to the bands, 3 runs: 1 s each on 4 vCPUs (AMD EPYC), summing to 3 s.", "HSE06+SOC single point with band energies, 3 runs (22 atoms, 12 k-points, light settings): from 6.1 min to 9.4 min (both of those: bands at 9 k-points) on 32 vCPUs (Intel Xeon), summing to 23 min.", "BoltzTraP2, band interpolation and Boltzmann transport (22 atoms, 48 bands, 33 irreducible k-points): 7 s on 4 vCPUs (AMD EPYC).", "BoltzTraP2, band interpolation and search for valleys (22 atoms, 48 bands, 33 irreducible k-points): 2 s on 4 vCPUs (AMD EPYC).", "Together these used 13 vCPU-hours."]}}